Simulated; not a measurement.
{"formula": "SnSeS", "space_group": "P6_3mc", "property": "relaxed structure and formation energy", "method": {"name": "r²SCAN+rVV10", "program": "dft", "known_error": "On layered crystals in our tests, it missed measured formation enthalpies by 0.08 eV per atom and volumes by 1.9% on average. Its competing phases and elements may have used any of our builds. Put on one zero, their energies agreed within 0.13 meV per atom in nine of ten, but about one magnetic run in fifty ended in another state."}, "notes": ["A learned potential took the relaxation's first steps, and DFT finished it. No distortion of lower symmetry was looked for, except any that an order of spins or orbitals brings, so the crystal may be unstable against one.", "The values with spin–orbit coupling rest on a further run, with no atom moved. All the others leave it out.", "The hull is built from a list of measured and predicted phases of these elements, in the same method. Most of those were relaxed by a learned potential and then loosely by DFT, which in a few left the potential's cell as it was.", "The formation energy is relative to grey Sn, trigonal Se and orthorhombic S₈.", "With spin–orbit coupling a gap in r²SCAN+rVV10 is usually too narrow, so it needn't be nearer the real one than the gap without."], "caution": "Some of these results are doubtful; see the notes after them.", "values": {"formation_energy_eV_per_atom": -0.469, "energy_above_hull_meV_per_atom": 13, "cohesive_energy_eV_per_atom": 3.55, "band_gap_eV": 1.04, "gap_is_direct": false, "least_direct_gap_eV": 1.35, "density_g_per_cm3": 5.17, "volume_Å3_per_atom": 24.61, "magnetic_order": "none", "formation_energy_with_spin_orbit_eV_per_atom": -0.464, "band_gap_with_spin_orbit_eV": 0.92, "least_direct_gap_with_spin_orbit_eV": 1.34, "dimensions_of_bonding": 2, "is_polar": true, "nearest_neighbours_Å": {"Sn–S": 2.6, "Sn–Se": 2.69}, "neighbours": {"Sn": "3 S at 2.60 Å and 3 Se at 2.69 Å [SnS₃Se₃ octahedron]", "Se": "3 Sn at 2.69 Å", "S": "3 Sn at 2.60 Å"}, "shortest_distances_of_other_pairs_Å": {"Sn–Sn": 3.74}, "lowest_mixture_of_other_formulas": [{"formula": "SnS2", "space_group": "P-3m1", "share_of_atoms": 0.5, "formation_energy_eV_per_atom": -0.521, "structure_is_from": "the Materials Project"}, {"formula": "SnSe2", "space_group": "P-3m1", "share_of_atoms": 0.5, "formation_energy_eV_per_atom": -0.443, "structure_is_from": "the Materials Project"}], "energy_above_that_mixture_meV_per_atom": 13}, "measured": ["Measured on SnSSe (alloy, P-3m1): band gap 1.59 eV (nanostructure, diffuse reflectance)."], "structure": {"cell": {"a": 3.745, "c": 12.157}, "sites": [["Sn", "2b", "1/3", "2/3", 0], ["Se", "2a", 0, 0, 0.131], ["S", "2b", "1/3", "2/3", 0.3809]], "relaxed_in": "r²SCAN+rVV10", "before_relaxation": {"source": "a calculated one from the Open Quantum Materials Database", "space_group": "P6_3mc", "cell": {"a": 3.781, "c": 12.746}, "sites": [["Sn", "2b", "1/3", "2/3", 0], ["Se", "2a", 0, 0, 0.1269], ["S", "2b", "1/3", "2/3", 0.3853]]}}, "notes_on_the_results": {"notes": ["Through its 3 Se and 3 S, Sn shares edges with 6 Sn.", "The strongest bonds, judged by their lengths, form layers, and the shortest contact between those is Se–S at 3.73 Å.", "Another structure of this formula, one from OQMD in space group Pmn2_1, lies 8 meV per atom below the crystal. That structure has a formation energy of −0.477 eV per atom and 24.8 Å³ per atom, and is listed with 12 atoms in its primitive cell. On its own mesh of k-points, that structure's gap is 1.0 eV in r²SCAN+rVV10 (a full calculation, which looks between those k-points, may find it up to 1 eV narrower, or closed).", "No moments survive from a start with parallel spins.", "The band gap is indirect, from a point near k = (0.1, 0, 0) to M. The least direct gap lies at M. Here k is in the reciprocal axes of the conventional cell.", "At its size, the gap in r²SCAN+rVV10 is typically 20 to 40% too narrow, by our tests, and can be under half the real one."]}, "run_times": {"relaxation_and_ground_state": ["The learned potential PET-MAD, first guess at the structure, which DFT may not use (6 atoms): 11 s on 4 vCPUs (AMD EPYC).", "r²SCAN+rVV10 single point, 2 runs (6 atoms): 6 s (54 k-points) and 10 s (72 k-points, spin-polarised) on 4 vCPUs (AMD EPYC).", "r²SCAN+rVV10 relaxation, 2 runs (6 atoms): 17 s (72 k-points, 8 steps) and 18 s (300 k-points, 5 steps) on 4 vCPUs (AMD EPYC).", "r²SCAN+rVV10 single point with band energies, 2 runs (6 atoms, 72 k-points): 9 s (bands at 26 k-points) and 12 s (bands at 64 k-points) on 4 vCPUs (AMD EPYC).", "r²SCAN+rVV10+SOC single point with band energies (6 atoms, 54 k-points, bands at 9 k-points): 14 s on 4 vCPUs (AMD EPYC).", "r²SCAN+rVV10+SOC single point with band energies (6 atoms, 54 k-points, with a search for the band edges over many further k-points): 7 s on 16 vCPUs (AMD EPYC).", "Together these used 8.3 vCPU-minutes."]}}